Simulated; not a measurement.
{"formula": "AgInSn3", "space_group": "C2/m", "property": "electric field gradients and quadrupole couplings", "method": {"name": "r²SCAN", "program": "dft", "known_error": "In our tests on 74 crystals, 83 quadrupole couplings of various elements lay typically 10% from the measured ones, and within 25% four times in five, though small ones can be far off."}, "notes": ["The gradients are for atoms at rest. Vzz is the tensor's principal value of largest size. A coupling is the size of eQVzz/h, for the isotope's tabulated quadrupole moment Q (Stone, IAEA, INDC(NDS)-0833, 2021). A site's number counts its element's sites in the structure's order.", "Spin–orbit coupling is left out, which can move the gradients at and beside In and Sn. In our tests it moved some heavy elements' by next to nothing, and Bi's in Bi₂Se₃ by over half.", "The remaining notes are on the crystal's structure and ground state.", "r²SCAN puts grey tin, the reference for Sn, about 0.1 eV per atom too far below white tin, the metal (against the real difference in Mehl et al., arXiv:2010.07168). So a metal's formation energy can be about 0.1 eV too high for each Sn atom, as our fit to measured intermetallics also finds, with a wide scatter. That changes its energy above the hull only where elemental Sn is a competing phase."], "caution": "Some of these results are doubtful; see the notes after them.", "values": {"sites": {"Ag": {"Vzz_1e21_V_per_m2": 1.34, "asymmetry": 0.53}, "In": {"Vzz_1e21_V_per_m2": 7.07, "asymmetry": 0.35, "Vzz_axis": "along b", "isotope": "115In", "quadrupole_coupling_size_MHz": 132, "highest_NQR_line_MHz": 21.8}, "Sn1": {"Vzz_1e21_V_per_m2": -5.77, "asymmetry": 0.51}, "Sn2": {"Vzz_1e21_V_per_m2": 5.13, "asymmetry": 0.77}}}, "structure": {"cell": {"a": 10.279, "b": 8.694, "c": 6.406, "beta": 113.56}, "sites": [["Ag", "4i", 0.2497, 0, 0.0044], ["In", "4i", 0.0642, 0, 0.2617], ["Sn", "4i", 0.4341, 0, 0.7384], ["Sn", "8j", 0.1638, 0.2488, 0.6571]], "relaxed_in": "r²SCAN", "starting_structure": "a calculated one from the Alexandria database"}, "ground_state": {"method": "r²SCAN", "program": "dft", "energy_above_hull_meV_per_atom": 169, "magnetic_order": "none"}, "notes_on_the_results": {"notes": ["By Löwdin's projections, In's p orbital along the axis of Vzz holds 0.51 electrons, and the two across it 0.65 each on average. These counts move charge from anions to cations, so they compare only between sites with like neighbours, and to about 0.03 electron. In our tests an imbalance of under 0.2 electron followed the gradient poorly.", "At Ag, Sn1 and Sn2, a coarser mesh of k-points may change the gradient by up to a quarter, or by 0.04 × 10²¹ V/m² where it is small."]}, "run_times": {"this_property": ["r²SCAN single point with electric field gradients, 2 runs (10 atoms): 20 s (700 k-points) and 47 s (1,664 k-points) on 16 vCPUs (AMD EPYC).", "r²SCAN single point (10 atoms, 384 k-points): 21 s on 16 vCPUs (AMD EPYC).", "Together these used 23 vCPU-minutes."]}}